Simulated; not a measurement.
{"material": "amorphous SiO₂/largely crystalline HfO₂ with an oxide layer of 50% Ba and 50% P", "family": "dipole layers between amorphous silica and largely crystalline hafnia", "design": {"dopant": "P", "codopant": "Ba", "share": 50}, "added_cations_1e14_per_cm2": {"Ba": 3.63, "P": 3.63}, "method": "Learned potentials made this structure. NEP89 quenched the two films, and PET-MAD relaxed them, and then, with every mass set to 25 u, melted the middle of the stack at 5000 K, held it at 3200 K for 4.5 ps, cooled it to 1400 K in 9 ps and then to 100 K, and relaxed it. r²SCAN at 500 eV (PAW, Γ point, dipole correction) then relaxed it for up to 12 steps, towards 0.12 eV/Å. Atoms tagged 0 stayed where the potentials put them, and those tagged 2 moved as one body. The undoped stacks' and crystalline oxides' values were calculated beforehand in the DFT code, with the same PAW files. A threshold shift is the vacuum step of a blank, which is the same stack with a layer of HfO₂, less this stack's. In trials with P alone, no chain of bonds joined the silica to the hafnia in 3 of 16 cells. The shift of such a cell is that of two separate faces with the oxide between them, and not of a bonded gate stack.", "check_against_measurements": "This method missed its check: for six elements, differences between mean shifts were 0.32 V off, where 0.25 was allowed and predicting no change gives 0.44. That supports a large change's direction, and not its size. The other quantities are unchecked. No measured shift was compared for Ba. No measured shift was compared for P.", "limits": "There is no silicon channel, gate metal or fixed charge, and the layer was put at the interface by hand. The potentials have no explicit long-range electrostatics. PET-MAD's energies favour large dipoles more than r²SCAN's do, so it probably exaggerates differences between layers. The slab's free faces can set its gap. The melt's height is fixed by an assumed volume for each oxide, which the added thickness mostly repeats.", "note": "This is one small glass. Its step scatters from glass to glass by 0.6 to 1.2 V, depending on the layer, so only the mean of many is a prediction. A state's shares are as the DFT code divides it among the atoms, and another division would give other shares.", "zero_of_the_shifts": "The blank only adds HfO₂ to HfO₂, which should shift nothing, yet its vacuum step lies 0.26 ± 0.05 V from that of the stack with no layer, for an unknown cause. So the zero of these shifts is unsure by about that much, and those from the blank were mostly more negative than the measured ones.", "threshold_shift_of_all_cells_V": {"mean": -0.84, "standard_error": 0.082, "cells": 128, "mean_from_the_stack_with_no_layer": -0.575}, "r2SCAN": {"vacuum_step_hafnia_less_silica_eV": -0.12, "slab_gap_eV": 3.991, "highest_filled_state_shares": {"O": 0.97, "Si": 0.0, "Hf": 0.01, "P": 0.01, "Ba": 0.01}, "lowest_empty_state_shares": {"O": 0.68, "Si": 0.28, "Hf": 0.0, "P": 0.0, "Ba": 0.04}, "threshold_shift_V": -1.671, "largest_force_left_eV_per_angstrom": 0.44, "dopants": {"Ba": {"effective_coordination_number": 5.52, "oxygen_bond_angstrom": 2.728, "share_of_its_oxygens_on_Si": 0.05, "share_of_its_oxygens_on_Hf": 0.53}, "P": {"effective_coordination_number": 3.85, "oxygen_bond_angstrom": 1.541, "share_of_its_oxygens_on_Si": 0.0, "share_of_its_oxygens_on_Hf": 0.47}}, "Si_O_Si_bridges": 48, "oxygens_on_one_Si": 0, "O_O_bonds": 0}, "structure_from_the_learned_potentials": {"cell_angstrom": [10.5, 10.5, 30.0], "elements": "O O Si O Si O Si O O O O Si O Si O O Si O O O O O O Si O O O O Si O O O Si Si Si O O Si O O Si O Si O O Si Si O O Si O Si Si O Si Si O O O O O O O O O O O Si O O Si Si Hf O O Hf O Hf Hf O O O O O O Hf O Hf O O O O O Hf Hf O Hf Hf O O Hf Hf O O Hf Hf Hf O O Hf O Hf O O O O O O Hf Hf O O O Hf O Hf O O O O O O O O O O O O Hf O O O Hf Hf O P O Ba Ba O O O O O O P O Ba O O P P O Ba O O", "tags": "1110001100010010101011111100111101111010010011000101000010111001101101012222221122122222112122221221112112112121112222121212112111211111211211211111111111111111111111", "positions_angstrom": [[7.043, 2.704, 10.41], [3.485, 5.653, 9.882], [0.588, 6.238, 10.874], [10.055, 2.446, 8.969], [4.059, 4.326, 6.019], [10.076, 6.903, 7.811], [3.411, 6.219, 11.395], [8.009, 1.403, 12.452], [9.13, 8.247, 5.932], [6.52, 6.773, 7.774], [8.006, 0.011, 5.864], [4.402, 8.877, 10.614], [5.602, 4.932, 5.953], [1.937, 6.441, 5.711], [1.148, 7.315, 9.771], [5.473, 0.71, 6.602], [6.356, 5.456, 11.906], [7.048, 4.171, 8.006], [7.276, 6.791, 12.256], [9.766, 10.467, 7.717], [8.924, 0.383, 10.172], [5.631, 8.083, 9.958], [3.623, 9.568, 9.367], [3.054, 0.589, 9.34], [4.848, 3.548, 9.391], [9.834, 6.952, 11.627], [3.003, 5.303, 5.173], [2.064, 6.485, 7.337], [8.963, 0.224, 11.77], [6.889, 4.059, 12.62], [2.08, 3.453, 9.345], [4.746, 5.664, 12.203], [3.913, 1.186, 6.446], [8.397, 7.678, 11.395], [6.412, 3.883, 9.469], [4.8, 9.973, 11.76], [1.866, 5.891, 11.854], [9.46, 9.825, 6.227], [6.597, 5.265, 10.315], [7.665, 1.368, 8.059], [1.809, 9.397, 5.969], [8.102, 7.786, 9.803], [6.841, 5.403, 6.951], [6.835, 9.361, 7.978], [8.438, 9.181, 12.107], [0.563, 3.339, 9.926], [6.793, 7.977, 8.833], [0.389, 10.054, 5.443], [3.007, 0.001, 5.736], [4.23, 0.997, 11.857], [3.948, 2.685, 5.727], [3.449, 4.272, 9.053], [1.074, 7.456, 8.172], [0.328, 6.162, 5.406], [9.141, 1.09, 8.733], [9.542, 6.713, 6.284], [2.695, 1.09, 12.487], [3.537, 4.511, 7.5], [4.022, 1.435, 10.321], [5.384, 1.933, 12.505], [0.035, 4.86, 10.18], [3.166, 1.264, 7.891], [1.465, 8.93, 7.532], [0.71, 2.631, 11.387], [3.492, 7.822, 11.406], [2.218, 7.992, 5.207], [0.024, 0.322, 12.262], [6.852, 2.507, 12.027], [8.254, 5.712, 6.171], [1.605, 0.56, 10.099], [6.946, 0.243, 7.108], [1.287, 1.126, 11.616], [9.861, 8.801, 24.389], [2.857, 2.304, 22.821], [8.106, 4.708, 24.816], [8.11, 0.894, 23.301], [9.855, 2.306, 22.818], [4.608, 0.894, 23.304], [4.516, 5.08, 19.5], [8.138, 1.134, 21.168], [2.857, 7.552, 22.804], [1.109, 9.946, 24.821], [9.731, 1.28, 19.092], [8.112, 9.95, 24.822], [9.859, 5.025, 23.002], [6.36, 8.803, 24.393], [6.358, 10.279, 23.012], [1.11, 6.14, 23.284], [6.33, 9.218, 19.208], [7.97, 6.39, 21.103], [4.606, 9.95, 24.827], [1.095, 1.146, 21.056], [9.864, 7.552, 22.802], [2.859, 3.557, 24.402], [6.358, 3.561, 24.397], [8.107, 2.264, 24.773], [2.814, 2.553, 20.66], [9.857, 3.558, 24.4], [9.86, 10.279, 23.006], [6.354, 4.099, 19.408], [8.06, 10.399, 19.482], [8.211, 5.087, 19.518], [4.61, 2.262, 24.778], [4.499, 3.666, 20.969], [6.355, 7.823, 20.688], [1.109, 0.893, 23.3], [9.884, 2.539, 20.657], [1.137, 8.938, 20.857], [1.109, 7.504, 24.76], [9.866, 7.867, 20.682], [1.109, 4.702, 24.818], [1.1, 5.256, 19.337], [2.939, 1.267, 19.106], [6.352, 1.282, 19.317], [6.359, 5.026, 22.996], [8.112, 7.51, 24.755], [6.354, 2.305, 22.817], [2.861, 5.022, 23.004], [2.866, 7.84, 20.663], [8.11, 6.143, 23.282], [5.058, 5.115, 17.346], [4.61, 4.706, 24.818], [8.089, 8.919, 20.964], [2.858, 8.801, 24.392], [1.105, 3.706, 20.782], [1.107, 10.383, 19.362], [1.104, 2.259, 24.774], [4.713, 6.391, 21.082], [9.828, 3.92, 18.989], [9.819, 6.438, 19.29], [6.361, 7.555, 22.803], [2.917, 6.467, 19.183], [1.149, 6.413, 21.099], [4.568, 1.156, 21.183], [9.82, 9.283, 19.171], [2.924, 9.248, 19.086], [4.612, 7.509, 24.755], [4.606, 8.927, 20.982], [6.359, 2.606, 20.771], [2.859, 10.277, 23.008], [10.246, 6.535, 15.308], [8.208, 3.662, 20.981], [4.609, 6.141, 23.283], [4.648, 10.434, 19.53], [2.34, 6.53, 15.388], [6.402, 5.893, 17.356], [10.265, 9.896, 15.298], [3.753, 2.447, 16.801], [8.95, 2.415, 16.855], [2.355, 9.854, 15.376], [6.321, 1.825, 16.105], [1.025, 0.171, 17.302], [6.219, 9.826, 15.397], [7.662, 0.096, 17.307], [6.374, 6.548, 18.839], [1.019, 6.639, 16.098], [1.006, 5.671, 17.305], [4.004, 8.177, 16.479], [7.691, 5.049, 17.373], [4.981, 0.149, 17.373], [6.313, 0.34, 16.522], [1.036, 9.697, 16.087], [1.019, 8.192, 16.772], [8.345, 8.243, 15.041], [2.89, 3.926, 18.967], [6.414, 6.946, 16.286]]}, "structure_after_r2SCAN": {"cell_angstrom": [10.5, 10.5, 30.0], "elements": "O O Si O Si O Si O O O O Si O Si O O Si O O O O O O Si O O O O Si O O O Si Si Si O O Si O O Si O Si O O Si Si O O Si O Si Si O Si Si O O O O O O O O O O O Si O O Si Si Hf O O Hf O Hf Hf O O O O O O Hf O Hf O O O O O Hf Hf O Hf Hf O O Hf Hf O O Hf Hf Hf O O Hf O Hf O O O O O O Hf Hf O O O Hf O Hf O O O O O O O O O O O O Hf O O O Hf Hf O P O Ba Ba O O O O O O P O Ba O O P P O Ba O O", "tags": "1110001100010010101011111100111101111010010011000101000010111001101101012222221122122222112122221221112112112121112222121212112111211111211211211111111111111111111111", "positions_angstrom": [[7.054, 2.688, 10.354], [3.499, 5.568, 9.9], [0.58, 6.218, 10.876], [10.055, 2.446, 8.969], [4.059, 4.326, 6.019], [10.076, 6.903, 7.811], [3.403, 6.151, 11.405], [7.986, 1.388, 12.369], [9.13, 8.247, 5.932], [6.52, 6.773, 7.774], [8.006, 0.011, 5.864], [4.381, 8.822, 10.6], [5.602, 4.932, 5.953], [1.937, 6.441, 5.711], [1.164, 7.286, 9.766], [5.473, 0.71, 6.602], [6.32, 5.408, 11.9], [7.048, 4.171, 8.006], [7.195, 6.764, 12.192], [9.766, 10.467, 7.717], [8.922, 0.378, 10.16], [5.603, 8.053, 9.919], [3.584, 9.52, 9.368], [3.051, 0.556, 9.334], [4.834, 3.435, 9.323], [9.811, 6.916, 11.593], [3.003, 5.303, 5.173], [2.064, 6.485, 7.337], [8.947, 0.177, 11.772], [6.893, 4.013, 12.605], [2.075, 3.401, 9.322], [4.713, 5.586, 12.242], [3.913, 1.186, 6.446], [8.371, 7.635, 11.404], [6.38, 3.846, 9.44], [4.815, 9.894, 11.757], [1.855, 5.842, 11.854], [9.46, 9.825, 6.227], [6.494, 5.212, 10.304], [7.665, 1.368, 8.059], [1.809, 9.397, 5.969], [8.085, 7.743, 9.794], [6.841, 5.403, 6.951], [6.835, 9.361, 7.978], [8.334, 9.163, 12.024], [0.569, 3.31, 9.934], [6.793, 7.977, 8.833], [0.389, 10.054, 5.443], [3.007, 0.001, 5.736], [4.228, 0.918, 11.883], [3.948, 2.685, 5.727], [3.447, 4.206, 9.047], [1.074, 7.456, 8.172], [0.328, 6.162, 5.406], [9.141, 1.09, 8.733], [9.542, 6.713, 6.284], [2.677, 1.006, 12.444], [3.537, 4.511, 7.5], [4.035, 1.347, 10.33], [5.39, 1.905, 12.42], [0.055, 4.832, 10.175], [3.166, 1.264, 7.891], [1.465, 8.93, 7.532], [0.728, 2.593, 11.389], [3.505, 7.753, 11.407], [2.218, 7.992, 5.207], [0.022, 0.235, 12.185], [6.845, 2.476, 11.955], [8.254, 5.712, 6.171], [1.586, 0.555, 10.045], [6.946, 0.243, 7.108], [1.273, 1.063, 11.584], [8.271, 9.434, 23.718], [1.267, 2.937, 22.149], [6.516, 5.341, 24.145], [6.52, 1.526, 22.63], [8.265, 2.939, 22.146], [3.018, 1.526, 22.633], [2.929, 5.726, 18.843], [6.541, 1.782, 20.49], [1.268, 8.184, 22.133], [-0.481, 10.578, 24.15], [8.121, 1.926, 18.42], [6.522, 10.583, 24.151], [8.269, 5.657, 22.33], [4.77, 9.435, 23.722], [4.768, 10.911, 22.34], [-0.479, 6.772, 22.613], [4.742, 9.852, 18.541], [6.394, 7.047, 20.428], [3.016, 10.582, 24.155], [-0.498, 1.792, 20.378], [8.274, 8.185, 22.13], [1.27, 4.19, 23.731], [4.768, 4.193, 23.726], [6.517, 2.897, 24.102], [1.224, 3.204, 20.001], [8.267, 4.191, 23.728], [8.27, 10.911, 22.334], [4.769, 4.735, 18.73], [6.474, 11.037, 18.818], [6.624, 5.742, 18.858], [3.02, 2.895, 24.106], [2.909, 4.315, 20.297], [4.77, 8.477, 20.036], [-0.481, 1.526, 22.628], [8.297, 3.186, 19.99], [-0.452, 9.585, 20.186], [-0.481, 8.136, 24.088], [8.274, 8.507, 20.015], [-0.481, 5.335, 24.146], [-0.486, 5.911, 18.656], [1.363, 1.913, 18.449], [4.779, 1.932, 18.623], [4.769, 5.658, 22.325], [6.522, 8.142, 24.084], [4.764, 2.937, 22.146], [1.271, 5.655, 22.332], [1.28, 8.483, 19.999], [6.52, 6.775, 22.611], [3.464, 5.796, 16.677], [3.02, 5.339, 24.147], [6.502, 9.578, 20.298], [1.269, 9.433, 23.721], [-0.486, 4.359, 20.1], [-0.484, 11.022, 18.703], [-0.485, 2.892, 24.103], [3.13, 7.042, 20.408], [8.24, 4.578, 18.307], [8.23, 7.092, 18.608], [4.771, 8.188, 22.132], [1.341, 7.123, 18.51], [-0.438, 7.059, 20.411], [2.994, 1.807, 20.503], [8.232, 9.918, 18.5], [1.337, 9.892, 18.414], [3.022, 8.141, 24.084], [3.016, 9.582, 20.322], [4.775, 3.243, 20.097], [1.269, 10.909, 22.337], [8.667, 7.279, 14.628], [6.625, 4.318, 20.304], [3.019, 6.774, 22.611], [3.061, 11.072, 18.873], [0.742, 7.244, 14.649], [4.814, 6.554, 16.699], [8.83, 10.571, 14.546], [2.114, 3.082, 16.204], [7.251, 3.163, 16.244], [0.872, 10.619, 14.805], [4.699, 2.52, 15.511], [-0.603, 0.847, 16.637], [4.574, 10.608, 14.62], [6.047, 0.687, 16.57], [4.811, 7.196, 18.175], [-0.553, 7.351, 15.408], [-0.553, 6.37, 16.601], [2.407, 8.812, 15.867], [6.092, 5.698, 16.698], [3.399, 0.766, 16.702], [4.69, 1.022, 15.835], [-0.472, 10.392, 15.432], [-0.494, 8.893, 16.101], [6.768, 9.05, 14.581], [1.3, 4.579, 18.3], [4.829, 7.62, 15.641]]}, "run_times": ["melt and quench of 2 cells with the learned potential PET-MAD, 64 runs (166 atoms): 2,567 to 7,205 s each on 4 vCPUs (AMD EPYC, Intel Xeon).", "r²SCAN relaxation, 128 runs (166 atoms): 124 to 1,775 s each on 16 vCPUs (AMD EPYC, Intel Xeon).", "HSE06 single point, 4 runs (166 atoms): 391 to 830 s each on 16 vCPUs (AMD EPYC)."]}